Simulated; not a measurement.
{"formula": "KCd4P3", "space_group": "R-3m", "property": "electric field gradients and quadrupole couplings", "method": {"name": "r²SCAN", "program": "dft", "known_error": "In our tests on 74 crystals, 83 quadrupole couplings of various elements lay typically 10% from the measured ones, and within 25% four times in five, though small ones can be far off."}, "notes": ["The gradients are for atoms at rest. Vzz is the tensor's principal value of largest size. A coupling is the size of eQVzz/h, for the isotope's tabulated quadrupole moment Q (Stone, IAEA, INDC(NDS)-0833, 2021). A site's number counts its element's sites in the structure's order."], "caution": "The crystal's structure or ground state is in some doubt; see the notes after the results.", "structure": {"cell": {"a": 4.366, "c": 35.675}, "sites": [["K", "3a", 0, 0, 0], ["Cd", "6c", 0, 0, 0.1982], ["Cd", "6c", 0, 0, 0.409], ["P", "3b", 0, 0, 0.5], ["P", "6c", 0, 0, 0.2706]], "relaxed_in": "r²SCAN", "starting_structure": "a measured one from the Crystallography Open Database"}, "values": {"sites": {"K": {"Vzz_1e21_V_per_m2": -1.06, "asymmetry": 0.0, "Vzz_axis": "along c", "isotope": "39K", "quadrupole_coupling_size_MHz": 1.55, "highest_NQR_line_MHz": 0.774}, "Cd1": {"Vzz_1e21_V_per_m2": -8.1, "asymmetry": 0.0}, "Cd2": {"Vzz_1e21_V_per_m2": 20.2, "asymmetry": 0.0}, "P1": {"Vzz_1e21_V_per_m2": -2.93, "asymmetry": 0.0}, "P2": {"Vzz_1e21_V_per_m2": 0.75, "asymmetry": 0.0}}}, "ground_state": {"method": "r²SCAN", "program": "dft", "energy_above_hull_meV_per_atom": 0, "magnetic_order": "none"}, "notes_on_the_results": {"notes": ["The remaining notes are on the crystal's structure and ground state.", "In r²SCAN, a gap as narrow as this crystal's is often half the real one, or less."]}, "run_times": {"this_property": ["r²SCAN single point with electric field gradients (8 atoms, 242 k-points): 10 s on 4 vCPUs (AMD EPYC)."]}}